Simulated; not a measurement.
{"formula": "Na2Cr2TiSe6", "space_group": "C2/m", "property": "magnetic ordering temperature, exchange couplings and magnons", "method": {"name": "r²SCAN fit to collinear orders' energies, with a classical Monte Carlo", "program": "The DFT code and UppASD 6.0.2", "known_error": "On insulators in our tests, it came within a quarter of the measured ordering temperature for 8 of 17, and was mostly too high."}, "notes": ["These values belong to the calculated collinear order, which may well not be the real one, and another order would have others.", "The couplings are from the energies of collinear orders, with the relaxed crystal held. 16 runs were made, in cells of up to 22 atoms. The k-meshes have 40 to 84 points.", "The model leaves out anisotropy, which can hold a collinear order against a small gain.", "The Curie–Weiss temperature is much rougher than an ordering temperature, and can have the wrong sign where couplings compete.", "A coupling's neighbours are the number of such pairs that an atom of its first site has, on average.", "With the same couplings, quantum spins S would have mean-field and Curie–Weiss temperatures (S + 1)/S times as large as these classical ones.", "For Cr, Mn, Fe and Ni, r²SCAN's couplings are about 1.2 to 2.2 times too strong (judging by Alaei et al., arXiv:2504.15764). Classical spins order too low, which partly hides that in the temperature.", "The remaining notes are on the crystal's structure and ground state.", "r²SCAN can choose the wrong magnetic order, or give one to a crystal that really has none."], "caution": "Some of these results are doubtful; see the notes after them.", "structure": {"cell": {"a": 6.373, "b": 11.029, "c": 7.314, "beta": 106.87}, "sites": [["Na", "4g", 0, 0.1657, 0], ["Cr", "4h", 0, 0.3322, 0.5], ["Ti", "2c", 0, 0, 0.5], ["Se", "4i", 0.2682, 0, 0.2962], ["Se", "8j", 0.2365, 0.1674, 0.7043]], "relaxed_in": "r²SCAN", "starting_structure": "a calculated one from the Alexandria database"}, "values": {"curie_temperature_K": null, "mean_field_temperature_K": null, "curie_weiss_temperature_K": 98, "model_keeps_the_order": false, "magnon_bandwidth_meV": null, "mean_spins_with_what_they_induce_μB": {"Cr": 3.0}, "chief_couplings": [{"pair": "Cr–Cr", "distance_Å": 3.67, "neighbours": 2, "J_meV": 10.2}, {"pair": "Cr–Cr", "distance_Å": 3.7, "neighbours": 1, "J_meV": 7.2}, {"pair": "Cr–Cr", "distance_Å": 6.37, "neighbours": 2, "J_meV": 1.1}, {"pair": "Cr–Cr", "distance_Å": 6.37, "neighbours": 4, "J_meV": 0.9}, {"pair": "Cr–Cr", "distance_Å": 7.31, "neighbours": 2, "J_meV": 0.06}, {"pair": "Cr–Cr", "distance_Å": 7.33, "neighbours": 1, "J_meV": -8.2}]}, "ground_state": {"method": "r²SCAN", "program": "dft", "energy_above_hull_meV_per_atom": 3, "magnetic_order": "ferromagnetic", "kind_of_order_is_decided_in_this_method": false}, "notes_on_the_results": {"notes": ["They are fitted to E = −Σ J e·e over pairs of unit vectors, so a positive J favours parallel spins. There are 7 couplings, out to 7.3 Å, which take in those of longer bonds. Of the couplings, 1 is too small to tell from none, and taken as none. The fit misses the energies by 0.07 meV per spin, where those energies span 24 meV per spin.", "All of one atom's couplings add up to: Cr +25.4 meV.", "Cooled in UppASD, the model ends in a spiral or canted state, 1.4 meV per spin below this order. That gain is 10.2% of the cooled state's energy. In that state the Cr–Cr pairs at 3.67 Å that are parallel in this order have a mean cosine of +0.81, and the Cr–Cr pairs at 7.33 Å that are parallel in this order have a mean cosine of −0.31.", "In a classical Monte Carlo (UppASD) the cooled state orders at 36 K, against 109 K in mean field. Since that state isn't the collinear order that was calculated, neither of its temperatures is given as a value. In one direction its order has next to no stiffness, since its layers or chains are hardly coupled or since couplings cancel, and a lone layer or chain of such spins never quite orders. So the Monte Carlo's figure is only an estimate: the temperature at which the order spreads across the finite sample that was simulated, or across one of its layers. Whether and where the real crystal orders would depend on its anisotropy and on quantum fluctuations, which are left out.", "The remaining notes are on the crystal's structure and ground state.", "The magnetic order is undecided, since the lowest states are too close to rank with confidence.", "Without a U, the gap in r²SCAN of a compound with moments on an open d shell can be several times too narrow."]}, "run_times": {"this_property": ["r²SCAN single point, 2 runs (11 atoms, 84 k-points, spin-polarised): 57 to 93 s each on 4 vCPUs (Intel Xeon).", "r²SCAN single point, 14 runs (22 atoms, spin-polarised): from 14 s (45 k-points) to 39 s (48 k-points) on 16 vCPUs, summing to 5.8 min.", "UppASD, classical Heisenberg Monte Carlo temperature scan with the model's ground state (2 spins and 12 couplings per cell, supercells of some thousands of spins): 29 s on 16 vCPUs (AMD EPYC).", "Together these used 1.9 vCPU-hours."]}}